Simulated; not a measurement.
{"formula": "Sr2Mg3Ag2", "space_group": "C2/m", "property": "plasma frequency and Fermi velocity", "method": {"name": "r²SCAN", "program": "The DFT code and BoltzTraP2 26.3.1", "known_error": "In our tests on 28 metals, its plasma frequencies missed the measured ones by 13% in the median and were mostly too high, most of all in the magnets Fe and FeSn, at 1.7 and 2.6 times the measured."}, "notes": ["BoltzTraP2 interpolated the bands from 2220 irreducible k-points. The sums over the Fermi surface are at 300 K, without spin–orbit coupling. The plasma frequency is Drude's, unscreened. All electrons are taken to have one mean free path λ, which isn't calculated. Correlations that make electrons heavier are left out."], "structure": {"cell": {"a": 11.534, "b": 4.585, "c": 8.123, "beta": 116.4}, "sites": [["Sr", "4i", 0.362, 0, 0.2248], ["Mg", "2a", 0, 0, 0], ["Mg", "4i", 0.1442, 0, 0.4338], ["Ag", "4i", 0.3631, 0, 0.7954]], "relaxed_in": "r²SCAN", "starting_structure": "a calculated one from the Alexandria database"}, "values": {"plasma_frequency_eV": 4.49, "rms_fermi_velocity_1e5_m_per_s": 6.76, "resistivity_times_mean_free_path_1e-16_ohm_m2": 17.8, "lowest_plasma_frequency_eV": 3.77, "highest_plasma_frequency_eV": 5.28, "resistivity_times_mean_free_path_along_best_axis_1e-16_ohm_m2": 13.8, "resistivity_times_mean_free_path_along_worst_axis_1e-16_ohm_m2": 23.0}, "ground_state": {"method": "r²SCAN", "program": "dft", "energy_above_hull_meV_per_atom": 5, "magnetic_order": "none"}, "notes_on_the_results": {"notes": ["The plasma frequency is 5.28 eV along b, 4.28 at 10° from the normal to the ab plane and 3.77 at 10° from a, with a root mean square of 4.49. On their own k-mesh, these sums have 0.46 states per eV and atom at the Fermi level.", "The resistivity times λ is 13.8 × 10⁻¹⁶ Ω m² along b, 19.0 at 7° from the normal to the ab plane and 23.0 at 7° from a, with a harmonic mean of 17.8."]}, "run_times": {"this_property": ["r²SCAN single point with band energies, 8 runs (7 atoms, 240 k-points): from 9 s (bands at 113 k-points) to 41 s (bands at 1,110 k-points) on 16 vCPUs (AMD EPYC), summing to 2.7 min.", "BoltzTraP2, band interpolation and Boltzmann transport, 4 runs (7 atoms, 6 bands): from 7 s (113 irreducible k-points) to 27 s (2,220 irreducible k-points) on 4 vCPUs (AMD EPYC), summing to 50 s.", "Together these used 47 vCPU-minutes."]}}